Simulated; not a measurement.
{"formula": "YIn2AlS6", "space_group": "C2/c", "property": "lattice thermal conductivity", "of": {"temperature_K": 600}, "method": {"name": "the phonons' Boltzmann equation with three-phonon, four-phonon and isotope scattering, and wave-like tunnelling between branches, on forces from r²SCAN+rVV10", "program": "The DFT code, phono3py 4.13 and FourPhonon 1.3, with our own scripts for the force constants", "known_error": "In our test of r²SCAN near 300 K on 7 crystals with such strongly damped phonons, it was typically a factor of 1.4 from the measured value, and mostly too low."}, "notes": ["The crystal is taken as perfectly ordered, and any mixing of its elements on one kind of site, as in a solid solution, would usually lower the conductivity, and greatly if their masses differ widely.", "The conductivity is a mean over directions, for the perfect lattice as it is at 0 K, whether or not that survives to this temperature.", "The force constants were fitted to the forces in 70 randomly displaced supercells, with Born charges found by perturbation theory with r²SCAN.", "The strongest bonds set the cubic forces' share, which says little of a loosely held atom.", "The carriers' medians are weighted by the heat that each mode carries, and that of the free path needn't be the product of the other two. These medians follow whichever modes still carry the heat, so more scattering can raise them.", "Branches are counted from the lowest at each wavevector.", "The phonons' mesh has 350 wavevectors, and a listed mode's share of the heat is that of all its equivalent wavevectors together. The modes nearest Γ also stand for the longer waves that the mesh misses, so their shares, and those of the lowest frequencies, depend on the mesh. The four-phonon rates are sampled at random, so the lifetime and share of a mode that is scattered mostly that way can be far off.", "Tunnelling between branches is in the conductivity, and is left out of the shares of the heat and of the medians.", "An element's sites are numbered in the order in which the structure lists them.", "Wavevectors q are in the reciprocal axes of the conventional cell.", "The remaining notes are on the crystal's structure and ground state.", "The gap in r²SCAN+rVV10 is typically 20 to 30% too narrow, by our tests."], "caution": "Some of these results are doubtful; see the notes after them.", "values": {"conductivity_W_per_m_K": 0.86, "conductivity_by_axis_W_per_m_K": {"a": 0.87, "b": 0.78, "c": 0.96}, "isotopically_pure_conductivity_W_per_m_K": 0.86, "conductivity_in_100_nm_grains_W_per_m_K": 0.74, "conductivity_by_axis_within_one_100_nm_grain_W_per_m_K": {"a": 0.74, "b": 0.66, "c": 0.86}, "frequency_below_which_heat_is_carried_in_100_nm_grains_cm-1": {"50%": 35, "90%": 157}, "percent_of_heat_by_the_lowest_three_branches_in_100_nm_grains": 64, "lattice_thermal_diffusivity_mm2_per_s": 0.52, "isochoric_heat_capacity_MJ_per_m3_K": 1.65, "heat_carriers": {"median_free_path_nm": 14, "median_speed_km_per_s": 1.9, "median_lifetime_ps": 6.3, "percent_of_heat_capacity_that_carries_half_the_heat": 0.57}, "frequency_below_which_heat_is_carried_cm-1": {"50%": 31, "90%": 114}, "percent_of_heat_by_frequency_cm-1": {"0 to 25": 31, "25 to 50": 42, "50 to 75": 9, "75 to 100": 7, "100 to 125": 3, "125 to 150": 1, "150 to 175": 1, "175 to 200": 1, "200 to 225": 1, "over 225": 5}, "percent_of_heat_by_branch": {"1": 26, "2": 25, "3": 19, "4": 3, "5": 2, "6": 2, "7 to 60": 22}, "modes_that_carry_the_most_heat": [{"branch": 3, "at": "q = (0, 1/5, 0)", "equivalent_wavevectors": 2, "frequency_cm-1": 21, "speed_km_per_s": 4.0, "lifetime_ps": 23, "percent_of_heat": 4.2}, {"branch": 1, "at": "q = (1/5, 0, 0)", "equivalent_wavevectors": 2, "frequency_cm-1": 14, "speed_km_per_s": 2.3, "lifetime_ps": 52, "percent_of_heat": 3.8}, {"branch": 3, "at": "q = (0, 0, 1/7)", "equivalent_wavevectors": 2, "frequency_cm-1": 30, "speed_km_per_s": 3.4, "lifetime_ps": 16, "percent_of_heat": 3.3}, {"branch": 1, "at": "q = (1/5, 1/5, −1/7)", "equivalent_wavevectors": 4, "frequency_cm-1": 19, "speed_km_per_s": 2.3, "lifetime_ps": 22, "percent_of_heat": 3.0}, {"branch": 2, "at": "q = (1/5, 0, 0)", "equivalent_wavevectors": 2, "frequency_cm-1": 14, "speed_km_per_s": 2.3, "lifetime_ps": 37, "percent_of_heat": 2.7}, {"branch": 3, "at": "q = (1/5, 0, −1/7)", "equivalent_wavevectors": 2, "frequency_cm-1": 31, "speed_km_per_s": 3.4, "lifetime_ps": 13, "percent_of_heat": 2.6}, {"branch": 2, "at": "q = (0, 1/5, 0)", "equivalent_wavevectors": 2, "frequency_cm-1": 13, "speed_km_per_s": 2.5, "lifetime_ps": 32, "percent_of_heat": 2.2}, {"branch": 2, "at": "q = (0, 1/5, 1/7)", "equivalent_wavevectors": 4, "frequency_cm-1": 21, "speed_km_per_s": 2.0, "lifetime_ps": 18, "percent_of_heat": 2.0}], "heat_capacity_weighted_anharmonic_linewidth_percent_of_frequency": 5.8, "cubic_forces_at_classical_thermal_displacements_percent_of_harmonic": 26, "four_phonon_percent_of_heat_carrying_phonons_scattering": 19, "tunnelling_percent_of_conductivity": 30}, "structure": {"cell": {"a": 11.855, "b": 13.135, "c": 6.74, "beta": 111.67}, "sites": [["Y", "4e", 0, 0.0985, 0.25], ["In", "8f", 0.1224, 0.4131, 0.1566], ["Al", "4e", 0, 0.8272, 0.25], ["S", "8f", 0.1215, 0.2287, 0.0741], ["S", "8f", 0.1192, 0.411, 0.526], ["S", "8f", 0.1295, 0.0659, 0.6726]], "relaxed_in": "r²SCAN+rVV10", "starting_structure": "a calculated one from the Alexandria database"}, "ground_state": {"method": "r²SCAN+rVV10", "program": "dft", "energy_above_hull_meV_per_atom": 91, "magnetic_order": "none"}, "notes_on_the_results": {"notes": ["The conductivity would be 18% higher without four-phonon scattering, and unchanged in the relaxation-time approximation.", "Our own correction for the longest sound waves, which phono3py's mesh samples poorly, gives 11% of the conductivity.", "The grains' walls are taken to scatter every phonon. The conductivity in grains includes 0.26 W/(m K) of tunnelling, which was calculated again with the walls' scattering added to the modes' widths. The values by axis within one grain include tunnelling.", "Tunnelling isn't calculated again for the mean values without four-phonon scattering and with one isotope of each element, but is held at 0.26 W/(m K).", "By the fitted force constants, the lowest optical mode at Γ is 41 cm⁻¹, with 54% of its kinetic energy on Y, 27% on S (11% on S3) and 19% on In; and the lowest mode of the waves that double the cell, at the zone-boundary point q = (1, 0, 0), is 35 cm⁻¹, with 71% of its kinetic energy on In and 20% on S (14% on S2). Under 40 cm⁻¹ the fit can be off by tens of cm⁻¹, and can hide a weak instability. A mode can be low because its atoms are heavy, so these shares needn't show which atom is held most loosely.", "At 600 K its phonons are strongly damped. Heat then also shifts their frequencies, which is left out, and can change the value by a third or more.", "A separate calculation of its harmonic spectrum, by frozen waves, found no imaginary mode at its own wavevectors."]}, "run_times": {"this_property": ["Drawing of randomly displaced supercells: 2 s on 4 vCPUs (AMD EPYC).", "r²SCAN+rVV10 single point, 74 runs: from 7 s (60 atoms, 6 k-points) to 61 s (100 atoms, 9 k-points) on 16 vCPUs, summing to 22 min.", "r²SCAN DFPT permittivity and Born charges with their ground state (20 atoms, 36 k-points, further k-points of its own for the field's response): 52 s on 16 vCPUs (Intel Xeon).", "phono3py and FourPhonon, phonon Boltzmann transport with three-phonon scattering and randomly sampled four-phonon processes, after a fit of force constants to given forces (20 atoms, 350 three-phonon q-points): 5.4 min on 16 vCPUs (Intel Xeon).", "Together these used 7.6 vCPU-hours."]}}